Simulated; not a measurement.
{"series": "dissociative adsorption, as the crystal changes (reaction: Si₂H₆(g) → Si₂H₅* + H*; face: (111)-2×2 with adatoms; cover of the other sites: none; site: an adatom and the nearest rest atom)", "what_changes": "the crystal", "about": "These values are gathered from the members' own records, and the series may have further members that aren't given here. A pair of members is compared in the methods that have both. The methods disagree on it if two put it in opposite orders, each by more than any stated margin, and it's otherwise too close to tell if one is within that margin. Signs are counted likewise. A percentage is null where the mean size is within the margin. Agreement between methods doesn't show that they're right.", "quantities": [{"quantity": "the adsorption energy, in eV", "methods_and_checks": ["Plane-wave PAW DFT on slabs in the DFT code, with no zero-point terms. A learned potential proposed the structures, r²SCAN+rVV10 converged them, and any other method is a single point on those. This sort of step missed our check against measurements. Against 3 measured activation energies of hydrides' and HCl's sticking on Si(001) and Ge(001), with zero-point terms added and the lowest of our mechanisms for each, r²SCAN+rVV10 was off by 0.33 eV on average (98% of their mean size), and too low in each. On the same structures the error was 0.26 eV (77%) in HSE06-D3(BJ), 0.21 eV (62%) in rev-vdW-DF2, 0.19 eV (57%) in RPBE. An apparent activation energy of sticking is only a rough measure of the saddle's energy from the gas. RPBE has no dispersion term, so can put a state that dispersion binds, as it does a large adsorbed molecule, far too high. The methods' agreement is therefore also counted without it."], "members": [{"member": "Ge, at an adatom and the nearest rest atom (bare Ge and bare Ge)", "note": "Its own record lists a doubt.", "r²SCAN+rVV10": -0.36, "HSE06-D3(BJ)": -0.54, "rev-vdW-DF2": -0.36, "RPBE": 0.2}, {"member": "Si, at an adatom and the nearest rest atom (bare Si and bare Si)", "note": "Its own record lists a doubt.", "r²SCAN+rVV10": -0.36, "HSE06-D3(BJ)": -0.57, "rev-vdW-DF2": -0.38, "RPBE": 0.18}], "agreement": {"margin": 0.03, "all methods but RPBE": {"on_each_member's_sign": {"agree": 2, "disagree": 0}, "on_each_pair's_order": {"agree": 0, "disagree": 0, "too_close_to_tell": 1}}, "all methods": {"on_each_member's_sign": {"agree": 0, "disagree": 2}, "on_each_pair's_order": {"agree": 0, "disagree": 0, "too_close_to_tell": 1}}, "HSE06-D3(BJ) against r²SCAN+rVV10": {"on_each_member's_sign": {"agree": 2, "disagree": 0}, "on_each_pair's_order": {"agree": 0, "disagree": 0, "too_close_to_tell": 1}, "mean_difference": -0.195, "mean_absolute_difference_as_percent_of_the_mean_size": 54.2, "mean_absolute_difference_in_changes_between_members_as_percent_of_their_mean_size": null}, "rev-vdW-DF2 against r²SCAN+rVV10": {"on_each_member's_sign": {"agree": 2, "disagree": 0}, "on_each_pair's_order": {"agree": 0, "disagree": 0, "too_close_to_tell": 1}, "mean_difference": -0.01, "mean_absolute_difference_as_percent_of_the_mean_size": 2.8, "mean_absolute_difference_in_changes_between_members_as_percent_of_their_mean_size": null}, "RPBE against r²SCAN+rVV10": {"on_each_member's_sign": {"agree": 0, "disagree": 2}, "on_each_pair's_order": {"agree": 0, "disagree": 0, "too_close_to_tell": 1}, "mean_difference": 0.55, "mean_absolute_difference_as_percent_of_the_mean_size": 152.8, "mean_absolute_difference_in_changes_between_members_as_percent_of_their_mean_size": null}}}, {"quantity": "the reaction energy, in eV", "methods_and_checks": ["Plane-wave PAW DFT on slabs in the DFT code, with no zero-point terms. A learned potential proposed the structures, r²SCAN+rVV10 converged them, and any other method is a single point on those. This sort of step missed our check against measurements. Against 3 measured activation energies of hydrides' and HCl's sticking on Si(001) and Ge(001), with zero-point terms added and the lowest of our mechanisms for each, r²SCAN+rVV10 was off by 0.33 eV on average (98% of their mean size), and too low in each. On the same structures the error was 0.26 eV (77%) in HSE06-D3(BJ), 0.21 eV (62%) in rev-vdW-DF2, 0.19 eV (57%) in RPBE. An apparent activation energy of sticking is only a rough measure of the saddle's energy from the gas. RPBE has no dispersion term, so can put a state that dispersion binds, as it does a large adsorbed molecule, far too high. The methods' agreement is therefore also counted without it."], "members": [{"member": "Ge, at an adatom and the nearest rest atom (bare Ge and bare Ge)", "note": "Its own record lists a doubt.", "r²SCAN+rVV10": -1.08, "HSE06-D3(BJ)": -1.36, "rev-vdW-DF2": -0.74, "RPBE": -0.2}, {"member": "Si, at an adatom and the nearest rest atom (bare Si and bare Si)", "note": "Its own record lists a doubt.", "r²SCAN+rVV10": -2.09, "HSE06-D3(BJ)": -2.39, "rev-vdW-DF2": -1.89, "RPBE": -1.3}], "agreement": {"margin": 0.03, "all methods but RPBE": {"on_each_member's_sign": {"agree": 2, "disagree": 0}, "on_each_pair's_order": {"agree": 1, "disagree": 0}}, "all methods": {"on_each_member's_sign": {"agree": 2, "disagree": 0}, "on_each_pair's_order": {"agree": 1, "disagree": 0}}, "HSE06-D3(BJ) against r²SCAN+rVV10": {"on_each_member's_sign": {"agree": 2, "disagree": 0}, "on_each_pair's_order": {"agree": 1, "disagree": 0}, "mean_difference": -0.29, "mean_absolute_difference_as_percent_of_the_mean_size": 18.3, "mean_absolute_difference_in_changes_between_members_as_percent_of_their_mean_size": 2.0}, "rev-vdW-DF2 against r²SCAN+rVV10": {"on_each_member's_sign": {"agree": 2, "disagree": 0}, "on_each_pair's_order": {"agree": 1, "disagree": 0}, "mean_difference": 0.27, "mean_absolute_difference_as_percent_of_the_mean_size": 17.0, "mean_absolute_difference_in_changes_between_members_as_percent_of_their_mean_size": 13.9}, "RPBE against r²SCAN+rVV10": {"on_each_member's_sign": {"agree": 2, "disagree": 0}, "on_each_pair's_order": {"agree": 1, "disagree": 0}, "mean_difference": 0.835, "mean_absolute_difference_as_percent_of_the_mean_size": 52.7, "mean_absolute_difference_in_changes_between_members_as_percent_of_their_mean_size": 8.9}}}]}